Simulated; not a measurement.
{"formula": "RbAgSe", "space_group": "P6_3/mmc", "property": "spin–orbit splittings at the band edges", "method": {"name": "r²SCAN with spin–orbit coupling", "program": "dft", "known_error": "In our tests on 11 semiconductors with no atom heavier than tellurium, r²SCAN's split-off energies were typically 5% under the measured ones (in Carrier and Wei, arXiv:cond-mat/0403409), while its gaps are usually too narrow, and its spin splittings have had only one test against measurement (Sakano et al., arXiv:1205.3005)."}, "notes": ["The bands, and so the gap, were made self-consistent with spin–orbit coupling, with no atom moved.", "The crystal has an inversion, which with time reversal keeps every level twofold, so no band's spins are split.", "The remaining notes are on the crystal's structure and ground state.", "r²SCAN+rVV10 puts Cu's and Ag's filled d levels too high, so such a compound's gap is typically 0.6 to 1.1 eV too narrow, and can close."], "caution": "The crystal's structure or ground state is in some doubt; see the notes after the results.", "structure": {"cell": {"a": 4.543, "c": 9.674}, "sites": [["Rb", "2a", 0, 0, 0], ["Ag", "2c", "1/3", "2/3", 0.25], ["Se", "2d", "1/3", "2/3", 0.75]], "relaxed_in": "r²SCAN+rVV10", "starting_structure": "a calculated one from the Open Quantum Materials Database"}, "values": {"r²SCAN_gap_without_the_coupling_eV": 0.62, "r²SCAN_gap_with_the_coupling_eV": 0.59, "valence_top_at": "Γ", "conduction_bottom_at": "Γ", "valence_spin_splitting_meV": 0, "valence_spin_splitting_coefficient_α_eV_Å": 0, "conduction_spin_splitting_meV": 0, "conduction_spin_splitting_coefficient_α_eV_Å": 0}, "ground_state": {"method": "r²SCAN+rVV10", "program": "dft", "energy_above_hull_meV_per_atom": 0, "magnetic_order": "none"}, "notes_on_the_results": {"notes": ["Without the coupling, neither edge is a threefold level that lies clear of the other bands, so no split-off energy is given.", "The remaining notes are on the crystal's structure and ground state.", "Only estimates put some other structures of this formula higher, so one may still be lower. They rest on stored DFT results in the DFT code's r²SCAN, shifted by a fit to the scale of the DFT code's r²SCAN+rVV10. Only the shift depends on structures that a learned potential relaxed."]}, "run_times": {"this_property": ["r²SCAN single point, 2 runs (6 atoms): 3 s (75 k-points) and 5 s (256 k-points) on 4 vCPUs (AMD EPYC).", "r²SCAN single point with band energies, 2 runs (6 atoms, 196 k-points): 4 s (bands at 3 k-points) and 8 s (bands at 76 k-points) on 4 vCPUs (AMD EPYC).", "r²SCAN+SOC single point with band energies (6 atoms, 108 k-points, with a search for the band edges over many further k-points): 5 s on 16 vCPUs (AMD EPYC).", "Together these used 2.7 vCPU-minutes."]}}